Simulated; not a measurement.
{"material": "amorphous Ta₀.₉La₀.₁O₁.₄₆N₀.₆₃ on GaN", "family": "amorphous insulators on GaN and silicon carbide", "design": {"channel": "GaN", "host": "Ta", "guest": "La", "share": 0.1, "nitrogen": 0.3}, "what": "one cell of amorphous Ta₀.₉La₀.₁O₁.₄₆N₀.₆₃", "formula": "La3Ta29N20O47", "method": "Quenched from the melt with the learned potential PET-MAD, which also gave the vibrations, and relaxed with its cell in r²SCAN (our DFT code). The gap with vibrations is from one snapshot, so its difference from the gap at rest is noisy. A gap is at Γ. It passes over one filled level for every 20 anions, and up to as many empty ones that are spread over fewer than ten atoms. The optical permittivity is from r²SCAN in VASP.", "check_against_measurements": {"summary": "Barriers for holes were compared with 18 photoemission values from three groups, mostly of simple oxides on GaN. A change of insulator within one group's values was 0.63 eV off, against 1.03 eV for predicting no change, but among the metal oxides alone it was hardly better than predicting no change. Barriers for electrons failed the same check (1.6 eV off, no better than no change), and oxynitrides, the interface's own dipole and the other properties are unchecked.", "properties": {"barrier for holes": {"bar": "missed, with an error in a change of 0.63 eV, where 0.5 was allowed and predicting no change gives 1.03", "least_change_taken_as_resolved": "0.65 eV"}}, "failed": {"barrier for electrons": "an error in a change of 1.63 eV, against a bar of 0.50 and 1.60 for predicting no change"}}, "known_limit": "Against 12 measured cases on GaN and SiC, ten of this method's conduction edges were within about 0.8 eV, as often high as low. MgO's was about 3 eV too low, and that of an oxide of Al and Ti 1.5 eV too high. So a change in the barrier for electrons between insulators was no better than predicting none.", "caveats": ["By our own rule, a cell is partly crystallised if its cations' strongest Bragg peak is over half a perfect crystal's. Glassy ones have 0.15 to 0.4 of it, and some lie between.", "The hybrid's gaps of these glasses can miss those of real films by about 2 eV either way. Silica's is 9.9 eV against a measured 8.9 (Afanas'ev and Stesmans, 2000), and MgO's barriers on GaN are 2.3 eV for holes and 0.1 for electrons, against a measured 1.2 and 2.8 (Supardan and colleagues, 2019)."], "quench_ps": 13.8, "partly_crystallised": false, "density_g_cm3": 7.567, "optical_permittivity_zz": 4.886, "gap_ev": {"r2scan": 3.085, "hse06": 3.901, "dielectric_dependent_pbe0": 4.297, "dielectric_dependent_pbe0_with_vibrations": 4.097}, "cations": {"La": {"anions_around": 7.0, "median_bond_angstrom": 2.538}, "Ta": {"anions_around": 5.724, "median_bond_angstrom": 2.012}}, "largest_force_left_ev_angstrom": 0.045, "structure_from_learned_potential": {"lattice_angstrom": [[11.355, 0.0, 0.0], [0.0, 11.355, 0.0], [0.0, 0.0, 11.355]], "sites_fractional": [["O", 0.4812, 0.4397, 0.6798], ["O", 0.2892, 0.0809, 0.2426], ["N", 0.5314, 0.6776, 0.19], ["La", 0.938, 0.0571, 0.7148], ["Ta", 0.7174, 0.4619, 0.3757], ["O", 0.2631, 0.575, 0.7007], ["Ta", 0.1062, 0.271, 0.5881], ["Ta", 0.0068, 0.1632, 0.0571], ["O", 0.0848, 0.439, 0.5314], ["O", 0.9944, 0.03, 0.937], ["Ta", 0.5138, 0.0503, 0.9605], ["N", 0.827, 0.3191, 0.3487], ["O", 0.95, 0.4834, 0.0713], ["Ta", 0.0084, 0.9086, 0.2425], ["N", 0.406, 0.2504, 0.4015], ["O", 0.9785, 0.7773, 0.3575], ["O", 0.8509, 0.0812, 0.3499], ["O", 0.8742, 0.9487, 0.1674], ["O", 0.1759, 0.7401, 0.9055], ["N", 0.5822, 0.2121, 0.8708], ["Ta", 0.3195, 0.6447, 0.5494], ["Ta", 0.0559, 0.8679, 0.9295], ["O", 0.8066, 0.767, 0.6673], ["N", 0.1648, 0.2102, 0.4292], ["O", 0.4192, 0.968, 0.3896], ["N", 0.0227, 0.2688, 0.2198], ["N", 0.9851, 0.2967, 0.9461], ["O", 0.0759, 0.8131, 0.1271], ["Ta", 0.6218, 0.0994, 0.7204], ["O", 0.381, 0.4898, 0.4814], ["Ta", 0.7296, 0.05, 0.2084], ["N", 0.5981, 0.6547, 0.6904], ["Ta", 0.3162, 0.1152, 0.4025], ["O", 0.2993, 0.7055, 0.099], ["La", 0.1067, 0.6125, 0.0886], ["Ta", 0.0033, 0.6342, 0.4338], ["Ta", 0.7413, 0.2134, 0.9576], ["O", 0.575, 0.4459, 0.2892], ["O", 0.4056, 0.1487, 0.0464], ["Ta", 0.4688, 0.8808, 0.5155], ["O", 0.3251, 0.2962, 0.8413], ["N", 0.0098, 0.8579, 0.7678], ["Ta", 0.3188, 0.142, 0.7006], ["Ta", 0.8612, 0.4438, 0.9136], ["Ta", 0.475, 0.5847, 0.3104], ["Ta", 0.329, 0.7847, 0.9694], ["O", 0.0655, 0.0106, 0.3664], ["O", 0.0921, 0.0357, 0.1471], ["N", 0.9548, 0.2106, 0.5338], ["O", 0.3344, 0.5262, 0.2476], ["O", 0.3587, 0.7992, 0.6147], ["N", 0.1724, 0.6488, 0.4834], ["N", 0.7574, 0.377, 0.0309], ["N", 0.4514, 0.9028, 0.035], ["O", 0.1964, 0.4655, 0.9791], ["O", 0.5981, 0.9765, 0.829], ["Ta", 0.5995, 0.6314, 0.8555], ["Ta", 0.2631, 0.0711, 0.08], ["O", 0.0449, 0.5426, 0.3066], ["O", 0.2226, 0.938, 0.9771], ["Ta", 0.1078, 0.5239, 0.6843], ["O", 0.9404, 0.7471, 0.9511], ["N", 0.66, 0.9019, 0.2199], ["N", 0.839, 0.1859, 0.1112], ["O", 0.9909, 0.6416, 0.6262], ["O", 0.2879, 0.2906, 0.6073], ["O", 0.5523, 0.4748, 0.8966], ["O", 0.443, 0.6958, 0.8851], ["O", 0.7934, 0.3357, 0.8145], ["O", 0.0055, 0.559, 0.8249], ["O", 0.6121, 0.5852, 0.4487], ["O", 0.6425, 0.1356, 0.3329], ["O", 0.4223, 0.7141, 0.4232], ["O", 0.7835, 0.1086, 0.8267], ["N", 0.1039, 0.3673, 0.7428], ["O", 0.7432, 0.1112, 0.5999], ["O", 0.3774, 0.0574, 0.827], ["Ta", 0.9192, 0.7096, 0.7765], ["Ta", 0.6937, 0.6887, 0.5623], ["O", 0.3156, 0.0461, 0.567], ["N", 0.1813, 0.2017, 0.0203], ["O", 0.1409, 0.1407, 0.7074], ["N", 0.489, 0.2143, 0.6694], ["Ta", 0.8716, 0.3653, 0.1732], ["O", 0.7842, 0.5914, 0.8465], ["Ta", 0.0017, 0.1716, 0.3654], ["Ta", 0.4819, 0.3439, 0.8125], ["Ta", 0.7436, 0.2026, 0.4467], ["La", 0.2165, 0.4113, 0.3501], ["N", 0.6402, 0.3321, 0.4961], ["O", 0.5406, 0.9917, 0.6133], ["N", 0.6492, 0.0879, 0.0558], ["O", 0.6598, 0.7448, 0.9689], ["Ta", 0.4708, 0.3378, 0.5355], ["O", 0.797, 0.5093, 0.2385], ["O", 0.6259, 0.8189, 0.4906], ["Ta", 0.1562, 0.3311, 0.9067], ["Ta", 0.5839, 0.8082, 0.1075], ["O", 0.83, 0.5864, 0.4732]]}, "structure_after_r2scan": {"lattice_angstrom": [[11.531, -0.038, -0.06], [-0.038, 11.387, 0.086], [-0.06, 0.086, 11.192]], "sites_fractional": [["O", 0.4918, 0.4391, 0.6755], ["O", 0.2814, 0.083, 0.2469], ["N", 0.5304, 0.6823, 0.1897], ["La", 0.9344, 0.0584, 0.7174], ["Ta", 0.7239, 0.4639, 0.3724], ["O", 0.2705, 0.5696, 0.7089], ["Ta", 0.1024, 0.2737, 0.5922], ["Ta", 0.006, 0.1612, 0.0544], ["O", 0.071, 0.439, 0.5305], ["O", 0.9923, 0.0251, 0.9346], ["Ta", 0.5086, 0.0541, 0.968], ["N", 0.8275, 0.3186, 0.3464], ["O", 0.9517, 0.4818, 0.0676], ["Ta", 0.0118, 0.9058, 0.242], ["N", 0.4031, 0.2511, 0.4015], ["O", 0.9918, 0.7702, 0.3597], ["O", 0.8468, 0.0839, 0.3512], ["O", 0.8746, 0.9442, 0.1764], ["O", 0.1785, 0.7408, 0.9014], ["N", 0.5816, 0.2176, 0.8696], ["Ta", 0.3272, 0.6385, 0.5577], ["Ta", 0.0576, 0.8659, 0.9289], ["O", 0.8073, 0.766, 0.6621], ["N", 0.1598, 0.2119, 0.4292], ["O", 0.4081, 0.9671, 0.396], ["N", 0.0183, 0.2633, 0.2147], ["N", 0.9883, 0.2968, 0.9446], ["O", 0.0717, 0.8115, 0.1201], ["Ta", 0.6171, 0.1004, 0.7202], ["O", 0.3909, 0.4886, 0.4805], ["Ta", 0.7302, 0.0477, 0.2083], ["N", 0.5921, 0.6673, 0.6907], ["Ta", 0.3093, 0.1187, 0.4079], ["O", 0.2963, 0.7093, 0.1031], ["La", 0.1082, 0.611, 0.0886], ["Ta", 0.0056, 0.6244, 0.4338], ["Ta", 0.7394, 0.2173, 0.9543], ["O", 0.5801, 0.4523, 0.2848], ["O", 0.403, 0.1499, 0.0527], ["Ta", 0.4679, 0.8766, 0.5164], ["O", 0.3258, 0.3011, 0.8395], ["N", 0.0091, 0.8584, 0.7638], ["Ta", 0.3147, 0.1501, 0.705], ["Ta", 0.8647, 0.4468, 0.9083], ["Ta", 0.4779, 0.5834, 0.311], ["Ta", 0.3284, 0.785, 0.9697], ["O", 0.0567, 0.0097, 0.3698], ["O", 0.0926, 0.0316, 0.146], ["N", 0.9545, 0.2073, 0.537], ["O", 0.3388, 0.5268, 0.2474], ["O", 0.3571, 0.7963, 0.616], ["N", 0.1787, 0.6302, 0.495], ["N", 0.7607, 0.3768, 0.0274], ["N", 0.449, 0.9056, 0.038], ["O", 0.1951, 0.4584, 0.99], ["O", 0.5899, 0.9816, 0.8329], ["Ta", 0.6001, 0.6356, 0.8583], ["Ta", 0.2619, 0.0682, 0.0808], ["O", 0.0534, 0.5401, 0.3029], ["O", 0.2225, 0.9351, 0.9777], ["Ta", 0.113, 0.5303, 0.68], ["O", 0.9432, 0.743, 0.947], ["N", 0.6629, 0.8992, 0.221], ["N", 0.841, 0.1782, 0.1028], ["O", 0.9939, 0.6467, 0.6216], ["O", 0.2805, 0.2963, 0.604], ["O", 0.551, 0.4785, 0.8979], ["O", 0.4474, 0.6978, 0.893], ["O", 0.8002, 0.3367, 0.8093], ["O", 0.0068, 0.561, 0.8211], ["O", 0.6197, 0.5833, 0.4495], ["O", 0.6417, 0.1319, 0.3302], ["O", 0.4274, 0.71, 0.4273], ["O", 0.7761, 0.1087, 0.8249], ["N", 0.1045, 0.3744, 0.742], ["O", 0.738, 0.1082, 0.5984], ["O", 0.374, 0.063, 0.8322], ["Ta", 0.9213, 0.7109, 0.7719], ["Ta", 0.6895, 0.6926, 0.5615], ["O", 0.3045, 0.0507, 0.5739], ["N", 0.1801, 0.1913, 0.0091], ["O", 0.1377, 0.1485, 0.7161], ["N", 0.4828, 0.2142, 0.6681], ["Ta", 0.8735, 0.3621, 0.1705], ["O", 0.782, 0.5899, 0.8437], ["Ta", 0.9998, 0.1709, 0.3672], ["Ta", 0.4817, 0.3481, 0.814], ["Ta", 0.743, 0.1985, 0.4443], ["La", 0.2248, 0.4149, 0.3608], ["N", 0.642, 0.3305, 0.4903], ["O", 0.535, 0.9913, 0.6135], ["N", 0.6472, 0.0933, 0.0566], ["O", 0.6633, 0.7483, 0.9688], ["Ta", 0.4791, 0.3358, 0.5322], ["O", 0.8009, 0.5079, 0.2332], ["O", 0.6263, 0.8225, 0.4865], ["Ta", 0.1566, 0.3305, 0.9066], ["Ta", 0.5844, 0.8109, 0.1054], ["O", 0.8368, 0.5824, 0.4654]]}, "run_times": ["r²SCAN and HSE06 on the channel's crystal in our DFT code (4 atoms): 11 s on 16 vCPUs (Intel Xeon).", "melt, quench and vibrations of the glass with PET-MAD, 6 runs (99 atoms): 2,237 to 3,232 s each on 4 vCPUs (AMD EPYC).", "r²SCAN relaxation of the glass in our DFT code, 6 runs (99 atoms): 227 to 2,453 s each on 16 vCPUs (AMD EPYC, Intel Xeon).", "levels of the glass in our DFT code, once with HSE06 and twice with dielectric-dependent PBE0, 6 runs (99 atoms): 303 to 425 s each on 16 vCPUs (Intel Xeon).", "melt and quench of the insulator on the channel with PET-MAD, 10 runs (281 atoms): 1,267 to 1,944 s each on 16 vCPUs (AMD EPYC).", "r²SCAN relaxation of the stack in our DFT code, 10 runs (371 atoms): 346 to 812 s each on 16 vCPUs (AMD EPYC, Intel Xeon)."]}